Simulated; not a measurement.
{"formula": "Zn3GaB6PO12", "space_group": "R3m", "property": "second-order optical susceptibility", "method": {"name": "r²SCAN perturbation theory to third order, for the electrons at low frequency with the ions held", "program": "The DFT code, with our own scripts for the figures over directions", "known_error": "In our tests on 17 crystals with gaps over 1.5 eV in r²SCAN, a main entry was typically 15% from the one measured with infrared light and at worst 3 times it, in NaNO₂, and small entries were far rougher."}, "notes": ["The response has local fields but no excitons, and keeps r²SCAN's own gap, which is about 4.8 eV on its k-mesh, though a mesh can miss the band edges.", "d is half of χ⁽²⁾, in Voigt's notation with x along a and z along c. Symmetry, and Kleinman's at low frequency, gives the entries that aren't listed, and all change sign in the inverted crystal.", "A powder's d is Kurtz and Perry's root mean square over orientations, which ignores phase matching. The largest d is a size, without its sign.", "Miller's ratio is the powder's d over the cube of the mean linear susceptibility.", "r²SCAN can make the gap of an oxide of Zn far too narrow and the electrons' response too large, as in our tests it made ZnO's d₃₃ three times what Zu et al. (arXiv:2304.14532) measured.", "The remaining notes are on the crystal's structure and ground state.", "The gap in r²SCAN is typically 20 to 30% too narrow, by our tests."], "values": {"powder_d_pm_per_V": 0.65, "largest_d_with_pump_and_harmonic_polarised_alike_pm_per_V": 0.99, "light_polarised_for_that_d": "at θ = 68° from z and φ = 30° from x", "d_pm_per_V": {"d22": 0.68, "d31": -0.48, "d33": 0.25}, "refractive_indices_for_light_polarised": {"across c": 1.862, "along c": 1.88}, "miller_ratio_pm_per_V": 0.042}, "structure": {"cell": {"a": 10.799, "c": 6.58}, "sites": [["Zn", "9b", 0.1115, 0.8885, 0], ["Ga", "3a", 0, 0, 0.4594], ["B", "18c", 0.0835, 0.4147, 0.2781], ["P", "3a", 0, 0, 0.1196], ["O", "9b", 0.0917, 0.9083, 0.5885], ["O", "9b", 0.1906, 0.8094, 0.1999], ["O", "18c", 0.0501, 0.3821, 0.494]], "relaxed_in": "r²SCAN", "starting_structure": "a calculated one from the Materials Project"}, "ground_state": {"method": "r²SCAN", "program": "dft", "energy_above_hull_meV_per_atom": 0, "magnetic_order": "none"}, "run_times": {"this_property": ["r²SCAN DFPT Raman tensors and χ⁽²⁾ with their ground state (23 atoms, 3×3×3 k-mesh, further k-points of its own for the field's response): 50 s on 16 vCPUs (Intel Xeon)."]}}